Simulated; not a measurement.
{"formula": "Pt2Te", "space_group": "Cmcm", "property": "orbital make-up of the electronic states", "method": {"name": "r²SCAN+rVV10, with Löwdin's projections of the states", "program": "our DFT code", "known_error": "In our tests on 61 crystals, our DFT code and VASP agreed within 0.05 eV on a centre and 1 point on a share nine times in ten, but another choice of orbitals often changes a share by 10 to 60% of itself, and typically moves a centre by 0.1 eV, or by 0.3 for an early metal's d and 0.7 for a metal's p."}, "notes": ["Our DFT code projects the states on free atoms' orbitals, made orthogonal by Löwdin's method, and our own script averages over energy, so counts and shares are approximate.", "A shell's centre is the mean energy of the middle 80% of its filled states, over all its element's atoms, and its marks are the means around their 10% and 90% points. Its count includes its share of the bonds, so a formally empty shell has one too.", "Energies are from the Fermi level, and states are counted down to −12 eV, or −17 for Te 5s and Te 5p. A shell may have gaps between its marks, so its centre is a mean and needn't be a level. Weight in a distant band can pull a mark far out, and the centre too.", "Densities of states are of both spins, and are converged to about 5%, except beside narrow peaks and in dips. Those at the Fermi level are averaged over about 0.1 eV, so beside a steep edge they take in its tail.", "The rest of the states lies in shells that aren't named, such as most elements' outer s, or in no orbital, as between the atoms. Most metals' empty p shells aren't projected on, so their neighbours' counts and shares take in part of that weight.", "These states are calculated without spin–orbit coupling, which would split Pt 5d and Te 5p."], "values": {"filled_shells": {"Pt 5d": {"electrons_per_atom": 8.9, "centre_eV": -3.56, "lower_mark_eV": -6.1, "upper_mark_eV": -1.2}, "Te 5s": {"electrons_per_atom": 1.8, "centre_eV": -12.29, "lower_mark_eV": -13.5, "upper_mark_eV": -5.6}, "Te 5p": {"electrons_per_atom": 4.0, "centre_eV": -4.41, "lower_mark_eV": -7.0, "upper_mark_eV": -1.1}}, "states_at_the_fermi_level_per_eV_per_atom": 0.64, "mean_states_per_eV_per_atom_in_ranges_from_the_fermi_level": {"−1.5 to 0 eV": 0.74, "−0.3 to 0 eV": 0.58, "0 to 0.3 eV": 0.61, "0 to 1.5 eV": 0.56}, "shares_at_the_fermi_level_percent": {"Pt 5d": 63, "Te 5p": 29, "Te 5s": 1, "the rest": 7}, "states_at_the_fermi_level_per_eV_per_atom_of_its_element": {"Pt 5d": 0.61, "Te 5s": 0.018, "Te 5p": 0.55}}, "structure": {"cell": {"a": 3.945, "b": 16.033, "c": 3.927}, "sites": [["Pt", "4c", 0, 0.0614, 0.25], ["Pt", "4c", 0, 0.431, 0.25], ["Te", "4c", 0, 0.8259, 0.25]], "relaxed_in": "r²SCAN+rVV10", "starting_structure": "a calculated one from the Alexandria database"}, "ground_state": {"method": "r²SCAN+rVV10", "program": "our DFT code", "energy_above_hull_meV_per_atom": 85, "magnetic_order": "none"}, "notes_on_the_results": {"notes": ["Within 1.5 eV of the Fermi level the density of states, per eV and atom and averaged over about 0.1 eV, is highest (1.14) at −1.30 eV. Within 1.5 eV of the Fermi level it is lowest (0.40) at +1.30 eV."]}, "run_times": {"this_property": ["Our DFT code, r²SCAN+rVV10 single point with density of states (6 atoms, 9×9×9 k-mesh, 17×17×17 k-mesh for the density of states): 34 s on 16 vCPUs (AMD EPYC)."]}}